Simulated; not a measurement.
{"property": "core-level binding energies and their shifts (XPS)", "surface": "bare α-Al₂O₃(0001)", "species": "GeCl4 (germanium tetrachloride), after a reaction on the surface. It is split into Cl3Ge (bonded to the surface's Al and O) and Cl (bonded to the surface's Al). Within the adsorbate 1 Ge–Cl bond opened. Within the slab 3 Al–O bonds formed.", "structure_from": "r²SCAN+rVV10 in our DFT code relaxed it, after a search with a learned potential. That search was for the whole adsorbate and met this product on the way, so other products may lie lower, and the barrier to it wasn't calculated. In that functional it lies at -1.97 eV from the clean slab and the free adsorbate.", "series": ["Core levels of the products of the adsorption of the compounds MCl4 on bare α-Al₂O₃(0001), changing the central atom M", "Core levels of the products of the adsorption of GeCl4 on bare oxides, changing the oxide", "Core levels of the products of the adsorption of GeCl4 on α-Al₂O₃(0001), changing how the surface is ended"], "slab": "The slab was cut from the bulk crystal, with 4 Al–O₃–Al layers, of which the lowest is held. Its back is bare and relaxed. Here its cell has 56 Al, 84 O, Ge and 4 Cl in all, on 1.37 nm², which makes 0.73 of the added species per nm².", "definition": "A binding energy is the energy that takes one electron out of that atom's core shell, with the other electrons relaxed and the nuclei held, as in the main line of an X-ray photoelectron spectrum (XPS). It counts from the clean face's vacuum level, with the substrate's own lines held where they are on the clean face, as spectra are aligned in practice. A measured spectrum counts from the sample's Fermi level, and so lies several eV lower, so it's the distances between the lines here, the substrate's included, that compare with one. A shift is this line less the other, so that a positive one is a higher binding energy. Its initial-state part is the change in the depth of the shell's Kohn–Sham level without a hole, and its final-state part is the rest, which is negative where the hole is better screened. Satellites, multiplets and vibrations are left out.", "method": "Plane-wave PAW DFT in VASP 6.6.1, in r²SCAN, HSE06 and PBEsol, all on that one structure, with a cutoff of 450 eV, real-space projectors, Gaussian smearing of 0.05 eV, the Γ point, and the Coulomb kernel cut off across the vacuum. The PAW files are Al_GW, O, Ge_d and Cl_GW. Each energy is the difference of two self-consistent total energies, with and without the hole (ΔSCF). The hole is spherical and has no spin, and the rest of the core is frozen. The runs have no spin. The electron leaves the slab. Our own classical correction turns the thin slab, with a hole in every cell, into a thick solid with one hole. It treats the hole as a charge in a layered dielectric (after Komsa and Pasquarello, Phys. Rev. Lett. 110, 095505, 2013), whose permittivity is the slab's own answer to a field in r²SCAN. With a hole the bands' fillings are held, with few or no empty bands, so VASP's warnings of too few bands and of their order are expected. The energy is minimised until a step gains under 3 meV, or for at most 16 steps (twice, if those still gain over 30), in PBEsol from the ground state's orbitals, and then in each other functional from the last one's. That aims at the state which grows out of the ground state, though where the hole pulls an empty level down, electrons can drift into it. Ge's 3d shell is in the valence, so a hole in its 3p shell stands in for one in 3d. Charges are Bader's, from critic2, and count the hole's own. They're only a rough guide to a shift, since a hole makes its atom's basin swell, and the border between two atoms of one element moves easily. So a species' gain of Bader electrons overstates what the hole draws from the slab, most of all where its atom is bonded to the surface. A bond here is a distance within about 0.4 Å of the sum of two covalent radii.", "scale": "The calculation gives only differences, so each functional is made to match one measured line of each element, which no shift depends on: Ge 3d5/2 at 36.85 eV in GeH4 gas (our estimate from the unresolved doublet's 36.9 eV in Perry and Jolly, 1973, on a later calibration); Cl 2p3/2 at 207.39 eV in HCl gas (as given by Beach, 1985); O 1s at 539.9 eV in H2O gas (as given by Ozaki et al., 2016); Al 2p3/2 at 72.7 eV from the Fermi level in aluminium (as given by Preobrajenski et al., 2021), with HSE06 made to match r²SCAN on AlCl3 gas instead. ", "known_errors": "Our lab check was on OH, water and small molecules on oxides, half of them on TiO₂. r²SCAN missed 14 measured shifts between two lines of one element in one sample by 0.30 eV on average, or 11% of their mean size (HSE06 by 0.31 eV and PBEsol by 0.29 eV), and by 1.1 at most, and had the right sign in 14 of the 14 of 0.2 eV or more. It missed 4 distances between lines of unlike elements by 0.34 eV on average, or 0.16% (HSE06 by 0.26 eV and PBEsol by 0.53 eV), and by 0.5 at most. That met our own marks. It had no case like this one, with such a species on this sort of substrate, so these values' errors may be larger. The scale of Al is set in a metallic crystal, and carries over to other materials less well. On such scales r²SCAN's binding energies of gases were off from measurements by -0.1 to +0.1 eV for Sn, -1.2 to -0.3 eV for Ti, -1.1 to -0.3 eV for Cr, +0.3 to +0.4 eV for Fe and +0.2 to +0.9 eV for Co (at most 0.3%), and no other element was tested. A distance between such a line and another element's has that error too, and shifts between like compounds should be surer. On the molecules by which we chose the PAW files, r²SCAN's shifts differed on average from those of all-electron PySCF, whose whole core relaxes, by 0.04 eV for Ge (1%; 5 molecules; 0.10 eV in the final-state part alone), 0.09 eV for Cl (3%; 7 molecules; 0.03 eV in the final-state part alone), 0.03 eV for O (2%; 8 molecules; 0.05 eV in the final-state part alone) and 0.15 eV for Al (6%; 6 molecules; 0.09 eV in the final-state part alone). In tests on a few insulators and semiconductors, a line moved by 0.03 eV on average and 0.16 at most with the holes twice as far apart, at the same coverage (21 holes, in PBEsol); by 0.03 eV on average and 0.10 at most with a thicker slab (9 holes, in PBEsol); by 0.01 eV on average and 0.08 at most with a finer k-mesh (15 holes, in PBEsol); by 0.03 eV on average and 0.13 at most with a cutoff of 600 eV and exact projectors (9 holes, in r²SCAN). Between our thin slabs of one compound, the distance of the substrate's own lines from each other varies by up to about 0.4 eV (0.7 in SrTiO₃). No shift of a surface species from a free molecule was checked against measurements, and such a one also has the error of the face's vacuum level. The lines are for this coverage, and include the field of the species in the other cells. In three PBEsol tests outside metals, a quarter of the coverage moved a line by 0.14 to 0.37 eV, or 14 to 27% of the species' change to the vacuum level. A line also depends on its structure: bonds 0.02 Å shorter moved one molecule's Hf 4f by 0.22 eV.", "substrate": {"about": "Its own lines are of a hole on one atom near the clean slab's middle, which is only 3 Å under its outermost atoms, moved by their initial-state shifts to the mean of that element's atoms there.", "binding_energy_eV": {"Al 2p3/2": {"r²SCAN": 78.69, "HSE06": 78.57, "PBEsol": 78.47}, "O 1s": {"r²SCAN": 535.34, "HSE06": 535.24, "PBEsol": 535.46}}, "electronic_permittivity_in_the_slab's_middle_in_r²SCAN": 3.2, "change_of_the_vacuum_level_from_the_clean_face's_in_r²SCAN_eV": 0.71}, "lines": [{"line": "Ge 3d5/2", "atom": "Ge1", "which_is": "Ge in Cl3Ge, bonded to 3 Cl, and to O of the surface", "atoms_like_it_with_itself": 1, "bond_lengths_ang": {"Cl": [2.08, 2.11, 2.23], "surface O": [1.76]}, "height_over_the_clean_face's_outermost_heavy_atom_ang": 1.9, "doubt": "Its energy was slow to settle, probably as electrons drifted into a level that the hole pulls down. So every functional's value may include some or all of that transfer, and a measured line may be split, or lie higher. ", "binding_energy_eV": {"r²SCAN": 38.11, "HSE06": 38.27, "PBEsol": 37.94}, "shifts": [{"from": "free GeCl4's Ge bonded to 4 Cl", "eV": {"r²SCAN": -1.31, "HSE06": -1.26, "PBEsol": -1.32}, "initial-state_part_in_r²SCAN_eV": -0.26, "final-state_part_in_r²SCAN_eV": -1.05}], "in_r²SCAN": {"bader_charge_without_and_with_the_hole_e": [2.07, 2.12], "species'_gain_of_bader_electrons_with_the_hole": 0.31, "correction_for_the_hole's_images_already_included_eV": 2.42}}, {"line": "Cl 2p3/2", "atom": "Cl2", "which_is": "Cl in Cl3Ge, bonded to Ge, and to Al of the surface", "atoms_like_it_with_itself": 1, "bond_lengths_ang": {"Ge": [2.23], "surface Al": [2.4]}, "height_over_the_clean_face's_outermost_heavy_atom_ang": 2.5, "binding_energy_eV": {"r²SCAN": 205.74, "HSE06": 205.75, "PBEsol": 205.69}, "shifts": [{"from": "free GeCl4's Cl bonded to Ge", "eV": {"r²SCAN": -0.78, "HSE06": -0.78, "PBEsol": -0.81}, "initial-state_part_in_r²SCAN_eV": 0.29, "final-state_part_in_r²SCAN_eV": -1.07}], "in_r²SCAN": {"bader_charge_without_and_with_the_hole_e": [-0.57, 0.07], "species'_gain_of_bader_electrons_with_the_hole": 0.2, "correction_for_the_hole's_images_already_included_eV": 2.47}}, {"line": "Cl 2p3/2", "atom": "Cl3", "which_is": "Cl, bonded to Al of the surface", "atoms_like_it_with_itself": 1, "bond_lengths_ang": {"surface Al": [2.14]}, "height_over_the_clean_face's_outermost_heavy_atom_ang": 2.6, "binding_energy_eV": {"r²SCAN": 202.86, "HSE06": 202.82, "PBEsol": 202.94}, "shifts": [{"from": "free GeCl4's Cl bonded to Ge", "eV": {"r²SCAN": -3.66, "HSE06": -3.71, "PBEsol": -3.56}, "initial-state_part_in_r²SCAN_eV": -3.16, "final-state_part_in_r²SCAN_eV": -0.5}], "in_r²SCAN": {"bader_charge_without_and_with_the_hole_e": [-0.84, 0.02], "species'_gain_of_bader_electrons_with_the_hole": 0.14, "correction_for_the_hole's_images_already_included_eV": 2.5}}, {"line": "Cl 2p3/2", "atom": "Cl4", "which_is": "Cl in Cl3Ge, bonded to Ge", "atoms_like_it_with_itself": 2, "bond_lengths_ang": {"Ge": [2.08]}, "height_over_the_clean_face's_outermost_heavy_atom_ang": 2.8, "binding_energy_eV": {"r²SCAN": 205.04, "HSE06": 205.05, "PBEsol": 205.03}, "shifts": [{"from": "free GeCl4's Cl bonded to Ge", "eV": {"r²SCAN": -1.48, "HSE06": -1.49, "PBEsol": -1.47}, "initial-state_part_in_r²SCAN_eV": -0.53, "final-state_part_in_r²SCAN_eV": -0.95}], "in_r²SCAN": {"bader_charge_without_and_with_the_hole_e": [-0.42, 0.18], "species'_gain_of_bader_electrons_with_the_hole": 0.19, "range_of_the_like_atoms'_initial-state_shifts_from_this_one_eV": [0.0, 0.1], "correction_for_the_hole's_images_already_included_eV": 2.5}}, {"line": "O 1s", "atom": "O5", "which_is": "surface O bonded to 2 Al, and to Ge of the species", "atoms_like_it_with_itself": 1, "bond_lengths_ang": {"Al": [1.88, 1.94], "species Ge": [1.76]}, "height_over_the_clean_face's_outermost_heavy_atom_ang": 0.1, "binding_energy_eV": {"r²SCAN": 537.31, "HSE06": 537.25, "PBEsol": 537.36}, "shifts": [{"from": "the substrate's own line", "eV": {"r²SCAN": 1.97, "HSE06": 2.01, "PBEsol": 1.89}, "initial-state_part_in_r²SCAN_eV": 2.16, "final-state_part_in_r²SCAN_eV": -0.19}], "in_r²SCAN": {"bader_charge_without_and_with_the_hole_e": [-1.46, -0.88], "correction_for_the_hole's_images_already_included_eV": 2.3}}, {"line": "Al 2p3/2", "atom": "Al6", "which_is": "surface Al bonded to 3 O, and to Cl of the species", "atoms_like_it_with_itself": 1, "bond_lengths_ang": {"O": [1.75, 1.76, 1.78], "species Cl": [2.14]}, "height_over_the_clean_face's_outermost_heavy_atom_ang": 0.5, "binding_energy_eV": {"r²SCAN": 77.85, "HSE06": 77.77, "PBEsol": 77.75}, "shifts": [{"from": "the substrate's own line", "eV": {"r²SCAN": -0.85, "HSE06": -0.8, "PBEsol": -0.72}, "initial-state_part_in_r²SCAN_eV": -1.15, "final-state_part_in_r²SCAN_eV": 0.3}], "in_r²SCAN": {"bader_charge_without_and_with_the_hole_e": [2.47, 2.9], "correction_for_the_hole's_images_already_included_eV": 2.3}}, {"line": "Al 2p3/2", "atom": "Al7", "which_is": "surface Al bonded to 3 O, and to Cl of the species", "atoms_like_it_with_itself": 1, "bond_lengths_ang": {"O": [1.7, 1.71, 1.72], "species Cl": [2.4]}, "height_over_the_clean_face's_outermost_heavy_atom_ang": 0.3, "binding_energy_eV": {"r²SCAN": 78.88, "HSE06": 78.83, "PBEsol": 78.74}, "shifts": [{"from": "the substrate's own line", "eV": {"r²SCAN": 0.19, "HSE06": 0.26, "PBEsol": 0.26}, "initial-state_part_in_r²SCAN_eV": -0.11, "final-state_part_in_r²SCAN_eV": 0.3}], "in_r²SCAN": {"bader_charge_without_and_with_the_hole_e": [2.46, 2.88], "correction_for_the_hole's_images_already_included_eV": 2.25}}, {"line": "O 1s", "atom": "O8", "which_is": "surface O bonded to 5 Al", "atoms_like_it_with_itself": 3, "bond_lengths_ang": {"Al": [1.88, 1.88, 2.03, 2.08, 2.24]}, "height_over_the_clean_face's_outermost_heavy_atom_ang": -2.1, "binding_energy_eV": {"r²SCAN": 535.9, "HSE06": 535.8, "PBEsol": 536.01}, "shifts": [{"from": "the substrate's own line", "eV": {"r²SCAN": 0.56, "HSE06": 0.57, "PBEsol": 0.55}, "initial-state_part_in_r²SCAN_eV": 0.64, "final-state_part_in_r²SCAN_eV": -0.08}], "in_r²SCAN": {"bader_charge_without_and_with_the_hole_e": [-1.7, -0.99], "range_of_the_like_atoms'_initial-state_shifts_from_this_one_eV": [-0.19, 0.07], "correction_for_the_hole's_images_already_included_eV": 2.12}}, {"line": "Al 2p3/2", "atom": "Al9", "which_is": "surface Al bonded to 6 O", "atoms_like_it_with_itself": 1, "bond_lengths_ang": {"O": [1.73, 1.74, 1.88, 2.07, 2.08, 2.09]}, "height_over_the_clean_face's_outermost_heavy_atom_ang": -0.7, "binding_energy_eV": {"r²SCAN": 78.76, "HSE06": 78.66, "PBEsol": 78.55}, "shifts": [{"from": "the substrate's own line", "eV": {"r²SCAN": 0.06, "HSE06": 0.08, "PBEsol": 0.07}, "initial-state_part_in_r²SCAN_eV": -0.01, "final-state_part_in_r²SCAN_eV": 0.07}], "in_r²SCAN": {"bader_charge_without_and_with_the_hole_e": [2.49, 2.93], "correction_for_the_hole's_images_already_included_eV": 2.18}}], "agreement_of_the_functionals": {"shifts_whose_sign_they_agree_on": 8, "shifts_whose_sign_they_disagree_on": 0, "other_shifts_within_0.1_eV_of_zero_in_one_or_more": 1, "their_mean_span": "0.07 eV, or 6% of the shifts' mean size"}, "clean_face's_top_atoms'_binding_energies_in_r²SCAN_eV": ["Al bonded to 3 O, 0.0 Å deep: 79.04", "O bonded to 3 Al, 0.1 Å deep: 535.48", "Al bonded to 6 O, 1.0 Å deep: 78.19", "Al bonded to 6 O, 1.3 Å deep: 78.65"], "structure": {"about": "In Å, with z along the outward normal. The atoms with lines are numbered, and the rest of the species and the slab's nearest atoms follow.", "cell_ang": [[12.576, 0.0, 0.0], [-6.288, 10.891, 0.0], [0.0, 0.0, 20.0]], "atoms": ["Ge1 0.00 0.00 0.00", "Cl2 -1.82 -1.13 0.63", "Cl3 -3.39 2.78 0.77", "Cl4 -0.05 1.85 0.95", "O5 0.07 0.13 -1.76", "Al6 -3.27 2.78 -1.36", "Al7 -2.36 -1.86 -1.59", "O8 -0.18 1.73 -3.99", "Al9 1.29 1.28 -2.60", "Cl 1.51 -1.17 0.92", "O -3.63 -2.91 -1.98", "O -2.60 -0.24 -2.08", "O -0.80 -2.45 -2.00", "O 0.96 2.88 -2.02", "O 2.80 0.65 -2.01", "O -4.50 1.76 -2.07", "O -3.51 4.39 -2.05", "O -1.75 2.17 -2.03", "Al 1.22 1.24 -5.14", "Al -1.60 0.76 -3.22", "Al 0.34 -1.43 -2.89", "Al -0.60 3.31 -2.78", "O 2.43 2.19 -4.07", "O 1.42 -0.26 -3.99", "Al -0.58 3.39 -5.44", "O 0.54 4.29 -4.15", "O 1.86 -1.82 -2.03", "O -1.92 3.77 -4.16", "O -1.04 -0.85 -4.13", "Al 3.97 1.76 -2.80", "O 0.92 2.69 -6.32", "Al 2.11 3.87 -3.09", "O 0.12 0.26 -6.33", "Al 3.08 -0.84 -3.08"]}, "run_times": ["the ground state of a slab in VASP, in PBEsol and then r²SCAN and then HSE06, with its answer to a field (145 atoms): 1,344 s on 16 vCPUs (Intel Xeon).", "a core hole of a slab in VASP, in PBEsol and then r²SCAN and then HSE06, 9 runs (145 atoms): 689 to 1,990 s each on 16 vCPUs (AMD EPYC, Intel Xeon)."]}